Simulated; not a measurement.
{"material": "amorphous Si₃₇As₃₃Se₃₀", "family": "selector and phase-change alloys", "design": {"base": "Se", "second": "Si", "second_percent": 37, "third": "As", "third_percent": 33, "fourth": null, "fourth_percent": 0}, "nominal_atomic_percent": {"As": 33.0, "Se": 30.0, "Si": 37.0}, "method": "One cell of this glass, which learned potentials quenched from the melt and DFT then relaxed. One cell's values scatter about the glass's. The melts were cooled under a load, which was chosen to bring six trial glasses near their measured densities. So fast a quench leaves more disorder than a real glass has, and the composition may really crystallise or unmix. VASP then calculated the cells in r²SCAN+rVV10 at one k-point, without spin. A cell counts as relaxed if no force is over 0.15 eV/Å. A learned potential proposes how the ions follow a strain or a field, and directions in which it slides are pinned. That can leave one cell's modulus a fifth too high. The moduli are Voigt's averages, an upper bound. Neighbours are counted within 0.4 Å of the sum of their covalent radii but not across four-membered rings, and their means are over the atoms. The mean bond length averages each kind of bond's median. The formation energy is from the elements' crystals and molecules, whose runs had their own cutoff and k-meshes, with no correction. The electrons' responses are plain r²SCAN's. The spectrum is of independent electrons on a finer mesh, with the empty bands raised by HSE06's shift. Tauc's line is fitted where α is 100,000 to 400,000 per cm. The index is at 1550 nm, from that spectrum alone. The index leaves out the defects' absorption, below the Tauc gap or under 0.25 eV in r²SCAN. A nearly gapless cell's index can be a fifth from the others'.", "check_against_measurements": {"summary": "Against measurements on chalcogenide films and glasses, this method's mean error, and its root-mean-square error in a change, were: density 3% low and 4% (32 cases, and 1 with no value); Young's modulus 14% low and 20% (32 cases); index 7% high and 11% (18 cases); dielectric constant κ 4% high and 24% (8 cases, and 2 with no value); Tauc gap 22% low and 29% (27 cases). Over amorphous materials of all sorts, they were 1% high and 2% for 50 bond lengths, and 1% high and 13% for 53 coordination numbers. Between like materials the Tauc gap did no better than predicting no change. There were too few cases to judge dielectric constant κ. No formation energy or thermal conductivity was compared.", "properties": {"density": {"bar": "met", "least_change_taken_as_resolved": "10%"}, "Young's modulus": {"bar": "missed, with an error in a change of 20%, against a bar of 13% and 44% for predicting no change", "least_change_taken_as_resolved": "22%"}, "refractive index": {"bar": "missed, with an error in a change of 11%, against a bar of 3.5% and 22% for predicting no change", "least_change_taken_as_resolved": "13%"}, "mean bond length": {"bar": "missed, with an error in a change of 2.7% among films, against a bar of 2% and 22% for predicting no change", "least_change_taken_as_resolved": "4%"}, "mean coordination number": {"bar": "missed, with an error in a change of 13% (15% among films), against a bar of 10% and 69% for predicting no change", "least_change_taken_as_resolved": "17%"}}, "failed": {"Tauc gap, between like materials": "an error in a change of 29%, against a bar of 9% and 24% for predicting no change"}}, "atoms_in_the_cell": {"As": 34, "Se": 31, "Si": 38}, "density_g_per_cm3": 3.726, "youngs_modulus_gpa": 32.52, "mean_coordination": 3.068, "mean_bond_length_angstrom": 2.37, "formation_energy_ev_per_atom": -0.104, "static_dielectric_constant": 11.305, "refractive_index": 2.946, "tauc_gap_ev": 1.459, "bulk_modulus_gpa": 22.322, "shear_modulus_gpa": 12.934, "electronic_dielectric_constant": 8.408, "hse06_gap_between_levels_at_gamma_ev": 0.925, "failures": [], "structure_from_the_learned_potential": {"cubic_cell_side_angstrom": 13.847, "positions_angstrom": {"As": [[10.949, 11.582, 13.331], [10.896, 0.263, 3.263], [9.668, 5.927, 10.365], [2.731, 0.754, 8.058], [11.499, 13.404, 5.599], [5.507, 3.808, 6.749], [2.402, 2.433, 11.605], [3.769, 5.432, 13.615], [1.475, 7.041, 4.464], [5.818, 12.486, 7.794], [7.916, 1.584, 5.641], [0.036, 8.905, 12.23], [3.648, 7.085, 3.23], [12.565, 2.059, 3.175], [11.099, 9.47, 9.554], [12.995, 4.307, 6.15], [12.235, 11.788, 2.748], [7.098, 2.987, 10.528], [8.62, 1.634, 1.704], [12.737, 6.995, 13.343], [13.235, 12.226, 10.408], [2.034, 4.349, 8.496], [13.387, 7.76, 3.121], [0.564, 2.281, 6.602], [2.725, 3.545, 4.937], [0.779, 10.774, 6.306], [11.45, 13.232, 8.995], [4.276, 12.613, 5.956], [0.299, 0.846, 8.614], [2.838, 7.502, 0.85], [10.317, 2.876, 8.179], [3.449, 5.15, 6.667], [0.863, 10.364, 0.255], [7.237, 5.47, 7.279]], "Se": [[10.369, 7.326, 6.998], [3.963, 11.775, 0.313], [0.284, 0.124, 0.045], [13.06, 3.634, 0.356], [8.842, 8.916, 12.434], [2.788, 6.023, 10.099], [8.325, 11.858, 10.332], [6.845, 2.196, 0.054], [5.735, 0.029, 2.901], [6.004, 3.903, 3.088], [3.736, 8.703, 7.055], [8.24, 5.964, 0.372], [5.642, 9.91, 11.776], [8.568, 11.778, 3.197], [10.142, 8.68, 2.1], [9.621, 4.651, 4.628], [0.301, 7.578, 8.093], [10.402, 1.728, 0.111], [3.278, 1.804, 1.206], [12.717, 4.0, 10.626], [6.559, 9.551, 5.26], [6.194, 6.402, 11.034], [9.226, 11.291, 6.693], [6.394, 9.055, 1.528], [7.27, 8.803, 8.884], [7.561, 12.345, 13.585], [12.358, 10.026, 5.85], [5.049, 13.723, 11.285], [1.329, 13.492, 3.824], [2.776, 11.281, 10.166], [3.41, 10.342, 3.504]], "Si": [[9.976, 11.434, 8.831], [13.458, 0.774, 4.961], [7.206, 10.437, 7.244], [8.607, 1.631, 9.287], [1.347, 11.173, 4.026], [12.185, 8.597, 7.573], [0.623, 4.588, 1.91], [8.696, 3.71, 6.552], [10.754, 0.039, 12.499], [2.185, 4.813, 11.952], [13.063, 12.024, 0.535], [0.202, 2.093, 10.671], [8.209, 6.735, 12.055], [1.586, 8.55, 6.43], [9.639, 13.764, 10.476], [13.01, 0.305, 11.905], [11.337, 3.145, 4.888], [4.005, 13.046, 9.362], [8.389, 8.218, 0.704], [5.973, 10.711, 0.018], [7.639, 13.328, 1.799], [5.577, 2.506, 8.738], [3.875, 4.705, 3.251], [12.168, 10.419, 11.548], [4.441, 10.393, 5.552], [5.452, 2.054, 1.813], [3.322, 2.575, 9.392], [2.795, 4.023, 1.377], [0.568, 6.803, 1.221], [4.231, 11.672, 11.884], [7.0, 0.826, 7.762], [0.029, 9.979, 2.461], [10.304, 1.501, 6.208], [10.233, 10.959, 1.84], [0.713, 4.685, 4.351], [13.734, 4.999, 12.455], [7.532, 5.101, 9.631], [9.387, 7.861, 9.013]]}}, "structure_relaxed_by_dft": {"cubic_cell_side_angstrom": 13.928, "positions_angstrom": {"As": [[10.859, 11.884, 13.616], [10.946, 0.321, 2.913], [9.735, 6.08, 10.428], [2.851, 0.777, 8.105], [11.413, 13.439, 5.325], [5.532, 3.828, 6.862], [2.426, 2.372, 11.696], [3.771, 5.38, 13.686], [1.463, 7.038, 4.395], [5.823, 12.568, 7.848], [7.914, 1.61, 5.725], [0.132, 8.913, 12.223], [3.65, 7.106, 3.186], [12.605, 2.128, 3.149], [11.378, 9.491, 9.465], [13.101, 4.203, 6.221], [12.421, 11.672, 2.87], [7.24, 3.067, 10.606], [8.883, 1.632, 2.026], [12.861, 7.022, 13.337], [13.252, 12.215, 10.674], [1.999, 4.323, 8.552], [13.491, 7.788, 3.058], [0.529, 2.13, 6.569], [2.759, 3.532, 4.994], [0.721, 10.734, 6.192], [11.587, 13.34, 9.201], [4.211, 12.641, 6.054], [0.418, 0.664, 8.653], [2.845, 7.482, 0.788], [10.407, 2.793, 8.186], [3.447, 5.142, 6.75], [0.835, 10.428, 0.16], [7.289, 5.466, 7.302]], "Se": [[10.32, 7.276, 6.961], [3.975, 11.933, 0.336], [0.279, 0.103, 0.146], [13.188, 3.604, 0.368], [8.8, 9.077, 12.476], [2.687, 6.006, 10.181], [8.52, 11.927, 10.445], [6.679, 2.178, 13.906], [5.786, 0.086, 2.982], [6.018, 3.936, 3.082], [3.724, 8.638, 6.942], [8.237, 6.119, 0.332], [5.684, 10.086, 11.881], [8.598, 11.94, 3.271], [10.223, 8.865, 1.978], [9.707, 4.64, 4.651], [0.228, 7.499, 7.932], [10.244, 2.088, 0.076], [3.187, 1.784, 1.424], [12.805, 3.898, 10.726], [6.632, 9.699, 5.376], [6.236, 6.436, 11.029], [9.322, 11.465, 6.809], [6.426, 9.208, 1.562], [7.418, 8.938, 8.994], [7.585, 12.522, 13.714], [12.409, 9.952, 5.608], [5.162, 13.878, 11.352], [1.39, 13.529, 3.901], [2.757, 11.495, 10.317], [3.501, 10.408, 3.476]], "Si": [[10.176, 11.491, 8.938], [13.464, 0.697, 4.879], [7.312, 10.576, 7.357], [8.71, 1.62, 9.398], [1.4, 11.194, 3.948], [12.179, 8.573, 7.378], [0.63, 4.592, 1.921], [8.778, 3.708, 6.585], [10.789, 0.231, 12.787], [2.166, 4.76, 12.031], [13.089, 12.085, 0.604], [0.216, 1.971, 10.751], [8.224, 6.892, 12.087], [1.549, 8.519, 6.36], [9.761, 13.881, 10.676], [13.07, 0.245, 12.088], [11.407, 3.125, 4.924], [4.083, 13.159, 9.466], [8.414, 8.38, 0.671], [6.007, 10.874, 0.061], [7.682, 13.518, 1.852], [5.628, 2.578, 8.906], [3.903, 4.723, 3.289], [12.037, 10.266, 11.735], [4.453, 10.437, 5.577], [5.454, 2.055, 1.768], [3.331, 2.595, 9.504], [2.808, 4.005, 1.434], [0.568, 6.79, 1.168], [4.277, 11.852, 11.993], [7.042, 0.843, 7.892], [0.069, 9.988, 2.386], [10.32, 1.453, 6.184], [10.307, 11.188, 1.947], [0.732, 4.661, 4.382], [13.819, 4.97, 12.529], [7.648, 5.18, 9.666], [9.556, 8.002, 9.014]]}}, "run_times": ["melt and quench on a learned NEP in LAMMPS, and an anneal on PET-MAD-S 1.6, 6 runs (97 to 103 atoms): 1,093 to 1,245 s each on 4 vCPUs (AMD EPYC).", "r²SCAN+rVV10 relaxation in VASP, 6 runs (97 to 103 atoms): 298 to 1,197 s each on 16 vCPUs (AMD EPYC, Intel Xeon).", "r²SCAN response to a field in VASP, with no result, 2 runs: 116 to 204 s each on 16 vCPUs (AMD EPYC).", "r²SCAN+rVV10 elastic constants in VASP, 6 runs (97 to 103 atoms): 565 to 989 s each on 16 vCPUs (AMD EPYC, Intel Xeon).", "HSE06 levels in VASP, 4 runs (97 to 103 atoms): 137 to 1,381 s each on 16 vCPUs (AMD EPYC, Intel Xeon).", "r²SCAN optical spectrum in VASP, 4 runs (97 to 103 atoms): 397 to 598 s each on 16 vCPUs (AMD EPYC, Intel Xeon).", "r²SCAN response to a field in VASP, 2 runs (97 to 103 atoms): 1,421 to 1,998 s each on 16 vCPUs (AMD EPYC).", "r²SCAN+rVV10 force constants in VASP, 2 runs (97 to 103 atoms): 461 to 719 s each on 16 vCPUs (AMD EPYC)."]}